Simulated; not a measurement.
{"formula": "Zr3Bi2Sb", "space_group": "Cmcm", "property": "relaxed structure and formation energy", "method": {"name": "r²SCAN+rVV10", "program": "our DFT code"}, "notes": ["A learned potential took the relaxation's first steps, and DFT finished it. No distortion of lower symmetry was looked for, except any that an order of spins or orbitals brings, so the crystal may be unstable against one.", "The values with spin–orbit coupling rest on a further run, with no atom moved. All the others leave it out. In our tests on six compounds, our DFT code and VASP differed by 0.01 eV per atom on average in the coupling's effect on the formation energy.", "The hull is built from a list of measured and predicted phases of these elements, in the same method. Most of those were relaxed by a learned potential and then loosely by DFT, which in a few left the potential's cell as it was.", "In our tests the cohesive energies of 22 transition metals missed by 0.4 eV per atom on average, and a compound carries its elements' errors in proportion.", "Without spin–orbit coupling, which lowers free atoms of Tl, Pb, Bi and Po, the cohesive energy is too high.", "The states at the Fermi level are averaged over about 0.1 eV.", "A label such as Zr1 counts that element's sites, in the structure's order.", "Our list of phases has no other structure of this formula, so none was compared."], "structure": {"cell": {"a": 3.812, "b": 10.695, "c": 14.404}, "sites": [["Zr", "4c", 0, 0.1168, 0.25], ["Zr", "8f", 0, 0.4273, 0.1117], ["Bi", "8f", 0, 0.1419, 0.0498], ["Sb", "4c", 0, 0.8294, 0.25]], "relaxed_in": "r²SCAN+rVV10", "before_relaxation": {"source": "a calculated one, made by putting other elements into a structure from the Materials Project or the Crystallography Open Database and relaxing it with the learned potential PET-OMat", "space_group": "Cmcm", "cell": {"a": 3.859, "b": 10.784, "c": 14.436}, "sites": [["Zr", "4c", 0, 0.1141, 0.25], ["Zr", "8f", 0, 0.4261, 0.1132], ["Bi", "8f", 0, 0.1403, 0.0494], ["Sb", "4c", 0, 0.8266, 0.25]]}}, "values": {"formation_energy_eV_per_atom": -0.634, "energy_above_hull_meV_per_atom": 0, "cohesive_energy_eV_per_atom": 4.94, "band_gap_eV": 0.0, "states_at_fermi_level_per_eV_per_atom": 0.56, "unenhanced_sommerfeld_coefficient_mJ_per_K2_per_mol_of_atoms": 1.32, "density_g_per_cm3": 9.2, "volume_Å3_per_atom": 24.47, "magnetic_order": "none", "formation_energy_with_spin_orbit_eV_per_atom": -0.615, "band_gap_with_spin_orbit_eV": 0.0, "states_at_fermi_level_with_spin_orbit_per_eV_per_atom": 0.54, "dimensions_of_bonding": 3, "is_polar": false, "nearest_neighbours_Å": {"Zr–Bi": 2.9, "Zr–Sb": 2.95}, "neighbours": {"Zr1": "2 Bi at 2.90 Å, 3 Sb (2 at 2.97 and 1 at 3.07 Å) and 4 Zr at 3.42 Å", "Zr2": "2 Sb at 2.95 Å, 5 Bi (2 at 3.10, 2 at 3.11 and 1 at 3.18 Å) and 3 Zr (2 at 3.42 and 1 at 3.57 Å)", "Bi": "6 Zr at 2.90 to 3.18 Å and 3 Bi (2 at 3.32 and 1 at 3.36 Å)", "Sb": "7 Zr (4 at 2.95, 2 at 2.97 and 1 at 3.07 Å)"}, "shortest_distances_of_other_pairs_Å": {"Sb–Sb": 3.81, "Bi–Sb": 4.0}, "lowest_mixture_of_other_formulas": [{"formula": "Zr10Sb7", "space_group": "P-31m", "share_of_atoms": 0.405, "formation_energy_eV_per_atom": -0.86, "structure_is_from": "our own calculations"}, {"formula": "ZrBi", "space_group": "Cmcm", "share_of_atoms": 0.381, "formation_energy_eV_per_atom": -0.51, "structure_is_from": "the Materials Project"}, {"formula": "ZrBi2", "space_group": "Pnnm", "share_of_atoms": 0.214, "formation_energy_eV_per_atom": -0.387, "structure_is_from": "the Materials Project"}], "energy_above_that_mixture_meV_per_atom": -9}, "notes_on_the_results": {"notes": ["The formation energy is relative to ω-Zr (lower in r²SCAN+rVV10 than its usual form), rhombohedral Bi and rhombohedral Sb.", "The relaxed crystal is itself among the listed phases, one from our own calculations.", "No lower state came from starting with parallel or opposed spins. The first, coarse run had moments, which died in the relaxation."], "on_the_method": {"known_error": "On compounds with a large volume per atom in our tests, it missed measured formation enthalpies by 0.06 eV per atom and volumes by 1.7% on average. Its competing phases and elements may have used any of our builds. Put on one zero, their energies agreed within 0.13 meV per atom in nine of ten, but about one magnetic run in fifty ended in another state."}}, "run_times": {"relaxation_and_ground_state": ["Our DFT code, r²SCAN+rVV10 single point, 3 runs (12 atoms): from 13 s (180 k-points, light settings) to 24 s (40 k-points, spin-polarised) on 4 vCPUs (AMD EPYC), summing to 51 s.", "Our DFT code, r²SCAN+rVV10 single point, 9 runs: from 9 s (12 atoms, 120 k-points, spin-polarised, light settings) to 28 s (24 atoms, 90 k-points, spin-polarised, light settings) on 16 vCPUs (AMD EPYC), summing to 2.1 min.", "Our DFT code, r²SCAN+rVV10 relaxation, 2 runs (12 atoms, 180 k-points, spin-polarised, 5 steps): 32 to 45 s each on 16 vCPUs (AMD EPYC).", "Our DFT code, r²SCAN+rVV10 single point with band energies (12 atoms, 160 k-points, bands at 169 k-points): 20 s on 16 vCPUs (AMD EPYC).", "Our DFT code, r²SCAN+rVV10 single point with density of states (12 atoms, 96 k-points, 768-point k-mesh for the density of states): 14 s on 16 vCPUs (AMD EPYC).", "Our DFT code, r²SCAN+rVV10+SOC single point with density of states (12 atoms, 96 k-points, 768-point k-mesh for the density of states): 44 s on 16 vCPUs (AMD EPYC).", "Together these used 79 vCPU-minutes."]}}